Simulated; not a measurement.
{"formula": "Zr6RuRh5", "space_group": "Cmmm", "property": "relaxed structure and formation energy", "method": {"name": "r²SCAN", "program": "dft", "known_error": "On alloys and other crystals with few anions or none in our tests, it missed measured formation enthalpies by 0.05 eV per atom and volumes by 1.5% on average. Its competing phases and elements may have used any of our builds. Put on one zero, their energies agreed within 0.13 meV per atom in nine of ten, but about one magnetic run in fifty ended in another state."}, "notes": ["The hull is built from a list of measured and predicted phases of these elements, in the same method. Most of those were relaxed by a learned potential and then loosely by DFT, which in a few left the potential's cell as it was.", "In our tests the cohesive energies of 22 transition metals missed by 0.4 eV per atom on average, and a compound carries its elements' errors in proportion.", "The states at the Fermi level are averaged over about 0.1 eV.", "A label such as Zr1 counts that element's sites, in the structure's order.", "The formation energy is relative to ω-Zr (lower in r²SCAN than its usual form), hcp Ru and fcc Rh.", "Our list of phases has no other structure of this formula, so none was compared."], "structure": {"cell": {"a": 4.67, "b": 14.08, "c": 6.425}, "sites": [["Zr", "4k", 0, 0, 0.2502], ["Zr", "8n", 0, 0.3332, 0.2489], ["Ru", "2b", 0.5, 0, 0], ["Rh", "2c", 0.5, 0, 0.5], ["Rh", "4i", 0, 0.1604, 0], ["Rh", "4j", 0, 0.1661, 0.5]], "relaxed_in": "r²SCAN", "before_relaxation": {"source": "a calculated one from the Alexandria database", "space_group": "Cmmm", "cell": {"a": 4.665, "b": 13.963, "c": 6.6}, "sites": [["Zr", "4k", 0, 0, 0.2483], ["Zr", "8n", 0, 0.3342, 0.25], ["Ru", "2b", 0.5, 0, 0], ["Rh", "2c", 0.5, 0, 0.5], ["Rh", "4i", 0, 0.1679, 0], ["Rh", "4j", 0, 0.1662, 0.5]]}}, "values": {"formation_energy_eV_per_atom": -0.777, "energy_above_hull_meV_per_atom": 69, "cohesive_energy_eV_per_atom": 6.41, "band_gap_eV": 0.0, "states_at_fermi_level_per_eV_per_atom": 0.83, "unenhanced_sommerfeld_coefficient_mJ_per_K2_per_mol_of_atoms": 1.96, "density_g_per_cm3": 9.14, "volume_Å3_per_atom": 17.6, "magnetic_order": "none", "dimensions_of_bonding": 3, "is_polar": false, "nearest_neighbours_Å": {"Zr–Rh": 2.77, "Zr–Ru": 2.83}, "neighbours": {"Zr1": "6 Rh (2 at 2.77, 2 at 2.83 and 2 at 2.84 Å), 2 Ru at 2.83 Å and 6 Zr (1 at 3.21, 1 at 3.22 and 4 at 3.31 Å)", "Zr2": "7 Rh at 2.83 to 2.91 Å, 1 Ru at 2.84 Å and 6 Zr (1 at 3.20, 1 at 3.23 and 4 at 3.31 Å)", "Ru": "8 Zr (4 at 2.83 and 4 at 2.84 Å) and 6 Rh (2 at 3.21 and 4 at 3.25 Å)", "Rh1": "8 Zr (4 at 2.83 and 4 at 2.85 Å), 2 Ru at 3.21 Å and 4 Rh at 3.30 Å", "Rh2": "8 Zr (2 at 2.77, 4 at 2.83 and 2 at 2.91 Å), 2 Rh at 3.21 Å and 2 Ru at 3.25 Å", "Rh3": "8 Zr (6 at 2.84 and 2 at 2.85 Å) and 6 Rh (2 at 3.21, 2 at 3.30 and 2 at 3.32 Å)"}, "lowest_mixture_of_other_formulas": [{"formula": "ZrRh", "space_group": "Pnma", "share_of_atoms": 0.833, "formation_energy_eV_per_atom": -0.871, "structure_is_from": "the Materials Project"}, {"formula": "ZrRu", "space_group": "Pm-3m", "share_of_atoms": 0.167, "formation_energy_eV_per_atom": -0.72, "structure_is_from": "the Materials Project"}], "energy_above_that_mixture_meV_per_atom": 69}, "notes_on_the_results": {"notes": ["DFT reaches this structure both by itself and after a learned potential has taken the relaxation's first steps. No distortion of lower symmetry was looked for, except any that an order of spins or orbitals brings, so the crystal may be unstable against one.", "No lower state came from starting with parallel or opposed spins."]}, "run_times": {"relaxation_and_ground_state": ["The learned potential PET-MAD, first guess at the structure, which DFT may not use (12 atoms): 18 s on 4 vCPUs (AMD EPYC).", "r²SCAN single point, 19 runs (12 atoms): from 15 s (144 k-points, light settings) to 70 s (144 k-points, spin-polarised, light settings) on 4 vCPUs (Intel Xeon), summing to 13 min.", "r²SCAN single point, 2 runs (12 atoms): 14 s (144 k-points, spin-polarised, light settings) and 19 s (432 k-points) on 16 vCPUs.", "r²SCAN relaxation, 2 runs (12 atoms): 15 s (200 k-points, 9 steps) and 45 s (432 k-points, 7 steps) on 16 vCPUs.", "r²SCAN relaxation (12 atoms, 72 k-points, 4 steps): 22 s on 4 vCPUs (Intel Xeon).", "r²SCAN single point with band energies (12 atoms, 192 k-points, bands at 188 k-points): 22 s on 16 vCPUs (Intel Xeon).", "Together these used 86 vCPU-minutes."]}}